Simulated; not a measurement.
{"formula": "K2Ca6Si4O15", "space_group": "P2/c", "property": "point defect", "of": {"defect": "interstitial O"}, "method": {"name": "HSE06 supercell at one k-point, with the atoms held where r²SCAN left them after a search in PBEsol, and corrected for its size", "program": "VASP 6.6.1, with our DFT code for the band gap and the permittivities, and pydefect 0.10.1 for the correction"}, "notes": ["Charges from +2 to −2 were calculated, in a supercell of 108 atoms whose images lie 9.2 Å apart. There, at one mean-value k-point, away from Γ, VASP relaxed 16 defect structures with PBEsol, and then, with r²SCAN, the best at each charge that the defect held. A relaxation stops, often at its first step in the second functional, once it is predicted to gain under 4 meV more in the first or 8 meV in the second, and that gain is counted. One that runs out of steps may have up to 50 meV left. The size correction (after Kumagai and Oba) uses a static permittivity of 8.8 to 10.5 by axis.", "Only its likeliest places were calculated, so a lower one may have been missed. Only the nearest neighbours are listed, so longer bonds may be left out.", "The remaining notes are on the crystal's structure and ground state.", "The gap in r²SCAN is typically 20 to 30% too narrow, by our tests."], "caution": "Some of these results are doubtful; see the notes after them.", "values": {"host_band_gap_eV": 6.66, "stable_charges": [2, 0, -2], "further_charges_may_be_stable": true, "transition_levels": [{"charges": "+2/0", "above_valence_band_eV": 0.83, "below_conduction_band_eV": 5.83}, {"charges": "0/-2", "above_valence_band_eV": 2.8, "below_conduction_band_eV": 3.85}]}, "structure": {"cell": {"a": 7.381, "b": 5.544, "c": 17.156, "beta": 90.33}, "sites": [["K", "4g", 0.0265, 0.2474, 0.417], ["Ca", "2e", 0, 0.7034, 0.25], ["Ca", "2f", 0.5, 0.6505, 0.25], ["Ca", "4g", 0.2455, 0.261, 0.5909], ["Ca", "4g", 0.4898, 0.2342, 0.4194], ["Si", "4g", 0.2241, 0.2114, 0.2369], ["Si", "4g", 0.2673, 0.2492, 0.9341], ["O", "2e", 0, 0.2574, 0.25], ["O", "4g", 0.0726, 0.252, 0.8876], ["O", "4g", 0.2464, 0.072, 0.7156], ["O", "4g", 0.2751, 0.0256, 0.9979], ["O", "4g", 0.2732, 0.3903, 0.1646], ["O", "4g", 0.2935, 0.4937, 0.9867], ["O", "4g", 0.3224, 0.3141, 0.3129], ["O", "4g", 0.4473, 0.2075, 0.8806]], "relaxed_in": "r²SCAN", "starting_structure": "a calculated one from the Open Quantum Materials Database"}, "ground_state": {"method": "r²SCAN", "program": "our DFT code", "energy_above_hull_meV_per_atom": 0, "magnetic_order": "none"}, "notes_on_the_results": {"notes": ["VASP then ran HSE06 on five of the defect's structures and on the perfect cell, with the atoms held. Those are the states that were stable in r²SCAN or might become so, and the hybrid hasn't tested any other charge. The valence-band top is the perfect cell's highest level, moved by r²SCAN's step from its k-point to the true top, and the gap of 6.7 eV is HSE06's by our DFT code.", "As the Fermi level rises through the gap, the defect's charge goes from +2 to 0, then −2. (+2/0) lies 0.83 eV above the valence-band top and 5.83 eV below the conduction-band bottom. It takes more than one electron at once, but there the charge +1 lies 0.07 eV higher, so near that a negative U isn't shown. (0/−2) lies 2.80 eV above the valence-band top and 3.85 eV below the conduction-band bottom. It takes more than one electron at once (negative U), and there the charge −1 lies 0.42 eV higher.", "Counting from the valence-band top, the study from r²SCAN's energies, in the same gap, has (+2/+1) at 0.67 eV; (+1/0) at 0.98 eV; (0/−2) at 2.70 eV.", "At a charge of −2, it has 2 Si at 1.76 Å and 1 Ca at 2.45 Å. At a charge of 0, it has 1 O at 1.48 Å. At a charge of +2, it has 2 O at 1.46 to 1.50 Å, and one O atom has moved 0.8 Å off its site.", "At a charge of +1, HSE06 leaves a force of 1.5 eV/Å, net of any in the perfect cell, on an atom of a localised state that misses being stable by 0.07 eV, so that state might gain up to some tenths of an eV by relaxing.", "In the study in r²SCAN, the last hole at a charge of +2 is bound hardly more deeply, if at all, than one that traps itself in the perfect crystal, which gains 0.96 eV with its self-interaction avoided. So it may belong or pass to the host, and that charge may not be stable. HSE06 often makes so wide a gap too narrow, by a few tenths of an eV or, in the widest, by over 2 eV, so levels may lie further from one edge or both than is given, and one just inside the true gap may be missed."], "on_the_method": {"known_error": "This sort of defect wasn't checked systematically, but donors' levels deeper than 0.1 eV were 0.3 eV from measured ones on average, and anion vacancies' 0.5 eV."}}, "run_times": {"this_property": ["Our DFT code, r²SCAN single point (54 atoms, 12 k-points): 25 s on 4 vCPUs (AMD EPYC).", "Our DFT code, HSE06 single point with band energies (54 atoms, 8 k-points, bands at 3 k-points): 7.2 min on 16 vCPUs (AMD EPYC).", "Our DFT code, r²SCAN single point with band energies (54 atoms, 24 k-points, bands at 4 k-points): 17 s on 16 vCPUs (AMD EPYC).", "Our DFT code, r²SCAN DFPT Γ-point phonons, permittivity and Born charges with their ground state (54 atoms, 12 k-points, further k-points of its own for the field's response): 3.1 min on 16 vCPUs (AMD EPYC).", "pydefect, finite-size charge corrections, 19 runs: 2 to 5 s each on 4 vCPUs, summing to 62 s.", "Its runs, timed or not, include those on the perfect crystal, and the semilocal search for the defect's structures."]}}